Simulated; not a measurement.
{"formula": "Ni2RuIr", "space_group": "Cm", "property": "orbital make-up of the electronic states", "method": {"name": "r²SCAN, with Löwdin's projections of the states", "program": "our DFT code", "known_error": "In our tests on 61 crystals, our DFT code and VASP agreed within 0.05 eV on a centre and 1 point on a share nine times in ten, but another choice of orbitals often changes a share by 10 to 60% of itself, and typically moves a centre by 0.1 eV, or by 0.3 for an early metal's d and 0.7 for a metal's p."}, "notes": ["Our DFT code projects the states on free atoms' orbitals, made orthogonal by Löwdin's method, and our own script averages over energy, so counts and shares are approximate.", "A shell's centre is the mean energy of the middle 80% of its filled states, over all its element's atoms, and its marks are the means around their 10% and 90% points. Its count includes its share of the bonds, so a formally empty shell has one too.", "Energies are from the Fermi level, and states are counted down to −12 eV. A shell may have gaps between its marks, so its centre is a mean and needn't be a level. Weight in a distant band can pull a mark far out, and the centre too.", "Densities of states are of both spins, and are converged to about 5%, except beside narrow peaks and in dips. Those at the Fermi level are averaged over about 0.1 eV, so beside a steep edge they take in its tail.", "The rest of the states lies in shells that aren't named, such as most elements' outer s, or in no orbital, as between the atoms. Most metals' empty p shells aren't projected on, so their neighbours' counts and shares take in part of that weight.", "These states are calculated without spin–orbit coupling, which would split Ir 5d."], "structure": {"cell": {"a": 8.62, "b": 2.64, "c": 4.38, "beta": 100.51}, "sites": [["Ni", "2a", 0, 0, 0], ["Ni", "2a", 0.253, 0, 0.7722], ["Ru", "2a", 0.5013, 0, 0.5074], ["Ir", "2a", 0.751, 0, 0.2672]], "relaxed_in": "r²SCAN", "starting_structure": "a calculated one from the Alexandria database"}, "values": {"filled_shells": {"Ni 3d": {"electrons_per_atom": 8.8, "centre_eV": -2.01, "lower_mark_eV": -4.2, "upper_mark_eV": -0.6}, "Ru 4d": {"electrons_per_atom": 7.3, "centre_eV": -3.32, "lower_mark_eV": -6.0, "upper_mark_eV": -0.7}, "Ir 5d": {"electrons_per_atom": 7.9, "centre_eV": -3.97, "lower_mark_eV": -6.2, "upper_mark_eV": -0.9}}, "states_at_the_fermi_level_per_eV_per_atom": 0.95, "mean_states_per_eV_per_atom_in_ranges_from_the_fermi_level": {"−1.5 to 0 eV": 1.6, "−0.3 to 0 eV": 1.07, "0 to 0.3 eV": 1.01, "0 to 1.5 eV": 0.93}, "shares_at_the_fermi_level_percent": {"Ni 3d": 48, "Ru 4d": 27, "Ir 5d": 19, "the rest": 6}, "states_at_the_fermi_level_per_eV_per_atom_of_its_element": {"Ni 3d": 0.9, "Ru 4d": 1.04, "Ir 5d": 0.74}}, "ground_state": {"method": "r²SCAN", "program": "our DFT code", "energy_above_hull_meV_per_atom": 73, "magnetic_order": "none"}, "notes_on_the_results": {"notes": ["Within 1.5 eV of the Fermi level the density of states, per eV and atom and averaged over about 0.1 eV, is highest (1.92) at −1.25 eV. Within 1.5 eV of the Fermi level it is lowest (0.37) at the upper end of that range."]}, "run_times": {"this_property": ["Our DFT code, r²SCAN single point with density of states (4 atoms, 1,568 k-points, 10,140-point k-mesh for the density of states): 59 s on 16 vCPUs (Intel Xeon)."]}}